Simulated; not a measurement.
{"material": "amorphous In₃₈Zn₃₅Ga₂₇ oxide", "family": "amorphous oxide semiconductors", "design": {"base": "Zn", "second": "In", "second_percent": 38, "third": "Ga", "third_percent": 27, "fourth": null, "fourth_percent": 0}, "nominal_atomic_percent": {"Ga": 11.61, "In": 16.34, "O": 56.99, "Zn": 15.05}, "method": "One cell of this glass, which learned potentials quenched from the melt and DFT then relaxed. One cell's values scatter about the glass's. Springs kept the hot anions from pairing. So fast a quench leaves more disorder than a real glass has, and the composition may really crystallise or unmix. VASP then calculated the cells in r²SCAN+rVV10 at one k-point, without spin. A cell counts as relaxed if no force is over 0.15 eV/Å. A learned potential proposes how the ions follow a strain or a field, and directions in which it slides are pinned. That can leave one cell's modulus a fifth too high. The moduli are Voigt's averages, an upper bound. Neighbours are counted within 1.32 times the cation's usual distance to its three nearest anions, and their means are over the cations. The mean bond length averages each kind of bond's median. The formation energy is from the elements' crystals and molecules, whose runs had their own cutoff and k-meshes, with no correction. The electrons' responses are plain r²SCAN's. ε∞ is from our DFT code, by perturbation theory on a 3×3×3 mesh, with the cells as VASP had relaxed them. The ions' part of κ is VASP's, with Born charges from a finite field at one k-point. The spectrum is VASP's, of independent electrons on a 3×3×3 mesh, with the empty bands raised by HSE06's shift. Tauc's line is fitted where α is 30,000 to 200,000 per cm, and no gap is given where it ends well below the cells' lowest transitions. The index is at 633 nm, from our DFT code's ε∞, with that spectrum's dispersion.", "check_against_measurements": {"summary": "Against measurements on dense films and bulk glasses of oxides and oxynitrides, this method's mean error, and its root-mean-square error in a change, were: density 1% low and 5% (45 cases); Young's modulus 18% low and 21% (29 cases); index 1% high and 3% (34 cases); dielectric constant κ 3% low and 37% (76 cases); Tauc gap 13% low and 23% (31 cases, and 1 with no value). Over amorphous materials of all sorts, they were 1% high and 2% for 50 bond lengths, and 1% high and 13% for 53 coordination numbers. No formation energy or thermal conductivity was compared. Those cases had ε∞ from VASP's finite field at one k-point, so the index and κ with our DFT code's ε∞ haven't been compared with measurements.", "properties": {"density": {"bar": "met", "least_change_taken_as_resolved": "12%"}, "Young's modulus": {"bar": "missed, with an error in a change of 21% (23% among films), against a bar of 11% and 64% for predicting no change", "least_change_taken_as_resolved": "26%"}, "refractive index": {"bar": "missed, with an error in a change of 4.1% among films, against a bar of 3.5% and 19% for predicting no change", "least_change_taken_as_resolved": "7%"}, "dielectric constant κ": {"bar": "missed, with an error in a change of 37% (45% among films), against a bar of 15% and 90% for predicting no change", "least_change_taken_as_resolved": "57%"}, "mean bond length": {"bar": "missed, with an error in a change of 2.7% among films, against a bar of 2% and 22% for predicting no change", "least_change_taken_as_resolved": "4%"}, "mean coordination number": {"bar": "missed, with an error in a change of 13% (15% among films), against a bar of 10% and 69% for predicting no change", "least_change_taken_as_resolved": "17%"}}}, "atoms_in_the_cell": {"Ga": 12, "In": 16, "O": 57, "Zn": 15}, "density_g_per_cm3": 5.989, "youngs_modulus_gpa": 92.169, "mean_coordination": 4.837, "mean_bond_length_angstrom": 2.03, "formation_energy_ev_per_atom": -1.762, "static_dielectric_constant": 14.572, "refractive_index": 2.088, "bulk_modulus_gpa": 80.525, "shear_modulus_gpa": 35.2, "electronic_dielectric_constant": 4.142, "hse06_gap_between_levels_at_gamma_ev": 2.578, "failures": [], "structure_from_the_learned_potential": {"cubic_cell_side_angstrom": 10.84, "positions_angstrom": {"Ga": [[1.476, 8.705, 4.594], [7.228, 7.592, 6.406], [9.69, 9.884, 5.83], [5.271, 2.814, 6.272], [10.688, 2.61, 8.361], [1.2, 6.44, 1.965], [8.395, 2.178, 2.211], [0.514, 1.367, 1.484], [9.095, 6.927, 2.668], [3.734, 9.11, 9.394], [5.086, 5.539, 5.85], [3.084, 3.497, 8.032]], "In": [[8.956, 10.49, 8.862], [2.952, 3.376, 3.477], [7.416, 9.896, 3.938], [4.165, 6.708, 0.792], [6.749, 2.05, 9.894], [1.543, 0.669, 9.828], [1.601, 5.913, 8.953], [6.399, 10.484, 6.942], [3.657, 3.477, 0.466], [1.962, 5.91, 5.419], [3.177, 0.341, 6.895], [8.047, 4.68, 4.81], [4.284, 8.883, 4.004], [8.972, 5.448, 8.642], [4.886, 0.384, 0.968], [7.278, 4.875, 0.48]], "O": [[2.875, 4.471, 9.624], [5.794, 6.789, 7.377], [4.212, 2.047, 7.622], [2.155, 10.131, 8.466], [10.264, 1.197, 9.417], [10.737, 7.074, 8.987], [4.713, 4.457, 7.373], [4.519, 3.901, 4.87], [7.049, 3.365, 6.105], [8.691, 9.158, 10.402], [6.596, 6.195, 4.906], [2.427, 1.554, 5.342], [10.577, 4.247, 9.267], [4.075, 1.95, 2.367], [2.431, 9.695, 3.128], [7.353, 4.072, 9.263], [6.703, 0.111, 10.831], [8.32, 0.377, 2.577], [5.472, 10.367, 2.921], [7.517, 8.915, 7.879], [1.594, 7.075, 3.656], [7.836, 8.347, 2.561], [1.655, 2.173, 8.117], [9.878, 2.391, 1.143], [8.227, 0.184, 5.62], [5.272, 5.176, 10.753], [2.791, 7.633, 8.494], [6.057, 8.95, 5.347], [1.074, 2.057, 3.061], [5.415, 1.011, 5.6], [8.558, 6.049, 6.746], [0.849, 7.606, 6.133], [9.688, 5.893, 4.115], [10.087, 2.781, 6.646], [8.115, 6.539, 10.217], [7.734, 5.639, 2.335], [1.311, 4.175, 4.523], [4.642, 9.795, 7.853], [10.361, 9.853, 7.495], [4.762, 7.49, 2.58], [7.519, 1.077, 8.134], [2.987, 9.353, 5.651], [8.9, 3.099, 3.746], [2.185, 7.368, 0.675], [0.623, 10.56, 0.733], [3.823, 6.804, 5.427], [7.126, 2.873, 1.069], [4.718, 2.009, 10.402], [0.291, 4.889, 1.712], [10.453, 7.502, 1.605], [3.307, 10.195, 0.047], [1.843, 4.731, 7.154], [5.093, 8.08, 10.237], [1.694, 2.346, 0.287], [3.171, 4.858, 1.928], [0.169, 10.02, 4.576], [8.684, 8.386, 5.319]], "Zn": [[1.06, 2.816, 5.937], [6.439, 6.903, 3.068], [0.965, 8.593, 7.912], [10.628, 3.873, 3.278], [8.35, 1.992, 6.348], [4.099, 7.994, 6.99], [1.968, 9.275, 1.277], [4.92, 1.167, 3.837], [9.858, 7.644, 10.633], [9.96, 6.937, 5.719], [5.695, 5.321, 8.798], [1.568, 0.463, 4.0], [0.195, 3.732, 0.237], [6.939, 8.207, 9.661], [8.055, 10.032, 1.109]]}}, "structure_relaxed_by_dft": {"cubic_cell_side_angstrom": 10.818, "positions_angstrom": {"Ga": [[1.467, 8.675, 4.558], [7.221, 7.573, 6.387], [9.673, 9.873, 5.8], [5.248, 2.814, 6.272], [10.64, 2.63, 8.345], [1.29, 6.325, 1.955], [8.349, 2.164, 2.223], [0.479, 1.349, 1.474], [9.14, 6.894, 2.653], [3.732, 9.108, 9.369], [5.083, 5.535, 5.838], [3.07, 3.513, 8.031]], "In": [[8.935, 10.475, 8.843], [2.916, 3.356, 3.498], [7.396, 9.846, 3.92], [4.181, 6.726, 0.752], [6.716, 2.05, 9.87], [1.537, 0.675, 9.794], [1.614, 5.943, 8.989], [6.4, 10.469, 6.927], [3.626, 3.469, 0.498], [1.968, 5.897, 5.425], [3.197, 0.34, 6.853], [8.039, 4.681, 4.805], [4.271, 8.835, 3.986], [8.955, 5.468, 8.639], [4.87, 0.373, 0.961], [7.269, 4.853, 0.496]], "O": [[2.867, 4.47, 9.637], [5.79, 6.768, 7.375], [4.196, 2.04, 7.633], [2.156, 10.132, 8.425], [10.24, 1.2, 9.396], [10.716, 7.083, 8.963], [4.696, 4.452, 7.368], [4.494, 3.9, 4.857], [7.023, 3.367, 6.082], [8.701, 9.141, 10.379], [6.591, 6.19, 4.889], [2.453, 1.557, 5.297], [10.547, 4.26, 9.26], [4.064, 1.983, 2.354], [2.428, 9.654, 3.091], [7.337, 4.07, 9.254], [6.694, 0.109, 10.803], [8.301, 0.36, 2.587], [5.444, 10.345, 2.914], [7.519, 8.895, 7.861], [1.626, 7.031, 3.643], [7.851, 8.315, 2.533], [1.63, 2.192, 8.062], [9.812, 2.361, 1.12], [8.192, 0.183, 5.599], [5.255, 5.148, 10.763], [2.812, 7.628, 8.48], [6.039, 8.925, 5.339], [1.052, 2.054, 3.05], [5.38, 1.004, 5.597], [8.542, 6.039, 6.734], [0.857, 7.605, 6.117], [9.699, 5.865, 4.13], [10.047, 2.809, 6.622], [8.105, 6.531, 10.23], [7.762, 5.602, 2.345], [1.295, 4.158, 4.554], [4.648, 9.785, 7.831], [10.345, 9.859, 7.469], [4.763, 7.445, 2.566], [7.502, 1.09, 8.116], [2.979, 9.347, 5.625], [8.86, 3.069, 3.77], [2.184, 7.302, 0.603], [0.599, 10.519, 0.706], [3.828, 6.81, 5.399], [7.069, 2.858, 1.085], [4.686, 2.0, 10.388], [0.208, 4.868, 1.723], [10.515, 7.49, 1.614], [3.28, 10.168, 0.05], [1.845, 4.778, 7.181], [5.112, 8.088, 10.216], [1.67, 2.338, 0.285], [3.041, 4.88, 1.946], [0.167, 10.005, 4.537], [8.67, 8.367, 5.287]], "Zn": [[1.06, 2.774, 5.946], [6.458, 6.878, 3.036], [0.975, 8.596, 7.881], [10.594, 3.856, 3.313], [8.33, 1.994, 6.298], [4.112, 7.99, 6.966], [1.914, 9.208, 1.255], [4.907, 1.175, 3.824], [9.875, 7.639, 10.64], [9.953, 6.925, 5.729], [5.689, 5.313, 8.793], [1.584, 0.45, 3.964], [0.151, 3.718, 0.246], [6.958, 8.194, 9.657], [8.053, 10.004, 1.106]]}}, "run_times": ["r²SCAN response to a field in our DFT code, 4 runs (100 atoms): 27 to 43 s each on one H100."]}